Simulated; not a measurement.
{"material": "amorphous W₅₈B₃₇Co₅", "nominal_atomic_percent": {"B": 37.0, "Co": 5.0, "W": 58.0}, "how_its_cells_were_made": "The learned potential PET-OMat-S 1.0 cooled 6 melts of about 100 atoms (starting temperature 4500 K) at 120 K/ps, with its pressure corrected to DFT's, to 45% of their starting temperature, and then to 300 K in a few ps. VASP, in r²SCAN at one k-point, with collinear spin from a ferromagnetic start, then relaxed each glass's atoms and volume at 0 K. So fast a quench leaves more disorder than a real glass has, and the composition may really crystallise or unmix.", "cell": "Number 2 of 6. One cell's values scatter about the glass's.", "atoms_in_the_cell": {"B": 37, "Co": 5, "W": 58}, "structure": {"method": "A learned potential's quench, relaxed in r²SCAN by VASP.", "cubic_cell_side_angstrom": 10.664, "positions_angstrom": {"B": [[1.94, 9.0, 3.45], [6.59, 8.01, 9.94], [2.96, 10.62, 2.77], [7.91, 7.82, 0.51], [4.65, 6.43, 5.9], [9.33, 8.64, 4.82], [9.33, 5.81, 6.89], [4.77, 3.89, 8.59], [10.3, 5.6, 10.22], [4.12, 6.59, 2.81], [9.9, 10.41, 5.02], [2.54, 0.84, 5.79], [3.23, 3.71, 5.82], [8.88, 5.53, 3.39], [7.27, 0.79, 2.24], [5.65, 2.65, 4.45], [9.61, 2.41, 6.99], [3.31, 5.41, 5.95], [1.92, 7.93, 0.58], [6.86, 1.55, 3.8], [8.44, 3.94, 9.88], [4.48, 0.53, 8.99], [6.27, 8.95, 2.76], [6.0, 5.15, 8.44], [6.24, 4.63, 1.82], [6.61, 9.22, 6.26], [0.59, 2.71, 3.91], [3.59, 4.7, 9.93], [10.07, 6.5, 2.36], [1.25, 9.05, 7.93], [2.77, 0.65, 9.3], [4.99, 8.58, 10.62], [9.96, 3.71, 0.1], [7.51, 0.41, 8.91], [1.84, 4.58, 1.95], [1.93, 1.39, 0.05], [10.05, 9.37, 7.73]], "Co": [[3.31, 9.88, 4.68], [3.65, 2.22, 4.6], [4.7, 8.65, 6.18], [1.41, 2.08, 8.8], [6.5, 9.4, 0.94]], "W": [[8.09, 6.26, 9.29], [10.19, 7.67, 0.49], [10.33, 9.22, 3.06], [8.95, 10.36, 1.16], [5.0, 4.88, 3.88], [1.83, 6.29, 9.87], [7.86, 4.15, 7.64], [10.44, 4.16, 2.43], [2.97, 7.32, 7.49], [5.34, 2.57, 2.1], [5.86, 9.56, 8.46], [8.19, 2.67, 1.11], [8.15, 7.66, 2.84], [0.0, 1.64, 1.29], [3.91, 2.5, 10.13], [0.88, 8.76, 5.7], [5.15, 0.16, 3.18], [2.55, 2.28, 2.15], [7.66, 10.07, 4.31], [7.56, 2.4, 5.72], [8.41, 5.49, 1.12], [1.6, 6.8, 2.35], [1.49, 3.79, 10.65], [6.16, 6.93, 7.3], [3.9, 4.87, 1.38], [0.41, 10.37, 9.57], [1.06, 5.73, 6.5], [1.46, 9.95, 1.32], [3.64, 2.02, 7.37], [9.23, 1.8, 9.32], [10.54, 7.29, 8.36], [8.5, 9.24, 9.44], [8.48, 8.05, 6.68], [1.21, 2.76, 6.12], [5.48, 0.5, 5.83], [2.01, 4.55, 4.11], [10.35, 6.65, 4.55], [1.21, 0.59, 4.07], [2.89, 7.23, 4.65], [5.93, 6.8, 1.31], [6.21, 1.92, 8.13], [7.53, 3.79, 3.4], [3.91, 8.6, 2.06], [6.45, 1.04, 0.02], [10.45, 4.24, 8.37], [0.39, 0.47, 6.95], [8.37, 0.16, 6.95], [7.54, 5.78, 5.2], [5.35, 4.12, 6.44], [9.76, 4.06, 5.27], [2.68, 4.39, 8.0], [2.99, 8.96, 9.73], [4.69, 6.62, 9.58], [9.26, 1.52, 3.57], [5.71, 7.57, 4.26], [3.12, 10.07, 7.33], [4.01, 0.19, 0.67], [6.2, 4.08, 10.32]]}}, "density": {"method": "The volume that VASP's r²SCAN gave after the learned potential's quench.", "known_error": "Against 31 measured amorphous metals it was 3% high on average, and its root-mean-square error in a change was 9%.", "g_per_cm3": 15.6}}